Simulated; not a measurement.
{"formula": "Ba2O", "space_group": "P4/nmm", "property": "surface energy and work function", "of": {"face": "(1 0 1)", "termination": "Ba, with O at 0.40 Å beneath it as cut"}, "method": {"name": "r²SCAN+rVV10 on a slab", "program": "dft", "known_error": "In our r²SCAN tests, work functions were 0.2 eV too low on average and up to 0.7 (37 faces of 16 crystals), and five elements' mean surface energies within 21% of measurement; compounds' are untested."}, "notes": ["The surface stress is rough: in our test on one face of a metal, it went from 0.8 to 1.9 N/m with the mesh and the thickness.", "Layers, chains or molecules can stay where the learned potential left them, with forces under the limit, so the outer atoms' moves are unsure.", "The cut breaks 3.7 Ba–O (2.68 Å) bonds per nm², for the two new faces together.", "The slab is bare and stoichiometric. A learned potential (PET-OMat) chose its cut and starting positions, from which r²SCAN+rVV10 relaxed it. A reconstruction may have been missed, and no other thickness was tried."], "caution": "Some of these results are doubtful; see the notes after them.", "structure": {"origin_choice": 2, "cell": {"a": 5.083, "c": 9.49}, "sites": [["Ba", "2a", 0.75, 0.25, 0], ["Ba", "2c", 0.25, 0.25, 0.3463], ["O", "2c", 0.25, 0.25, 0.0896]], "relaxed_in": "r²SCAN+rVV10", "starting_structure": "a calculated one from the Open Quantum Materials Database", "slab": {"atoms": 24, "thickness_A": 17.9, "surface_cell": {"a": 5.08, "b": 10.77, "gamma": 90.0}}}, "values": {"surface_energy_J_per_m2": 0.36, "work_function_eV": 2.28, "tensile_surface_stress_averaged_over_directions_N_per_m": 0.6, "outer_atoms_move_out_from_slab_middle_A": {"Ba": 0.08}}, "ground_state": {"method": "r²SCAN+rVV10", "program": "dft", "energy_above_hull_meV_per_atom": 52, "magnetic_order": "none"}, "notes_on_the_results": {"notes": ["Those differ slightly, which adds to the error of any difference between the runs, and can by itself fail a check.", "The remaining notes are on the crystal's structure and ground state.", "Another structure of this formula, one from our own calculations in space group Ibam, lies 30 meV per atom below the crystal."]}, "run_times": {"this_property": ["The learned potential PET-OMat, first guess at the structure, which DFT may not use (6 atoms): 10 s on 4 vCPUs (AMD EPYC).", "The learned potential PET-OMat, screening and relaxations of candidate slabs, 3 runs (at most 112 atoms): from 24 s (1 face) to 3.3 min (13 faces) on 16 vCPUs, summing to 4.4 min.", "r²SCAN+rVV10 relaxation in a fixed cell, 4 runs (cell with vacuum): from 14 s (12 atoms, 64 k-points, 5 steps) to 99 s (36 atoms, 16 k-points, 5 steps) on 16 vCPUs (AMD EPYC), summing to 3.2 min.", "r²SCAN+rVV10 single point, 6 runs: from 9 s (12 atoms, 121 k-points, cell with vacuum) to 58 s (36 atoms, 33 k-points, cell with vacuum) on 16 vCPUs (AMD EPYC), summing to 2.4 min.", "r²SCAN+rVV10 single point (6 atoms, 847 k-points): 15 s on 4 vCPUs (AMD EPYC).", "r²SCAN+rVV10 single point with band energies (12 atoms, 121 k-points, bands at 17 k-points, cell with vacuum): 13 s on 16 vCPUs (AMD EPYC).", "r²SCAN+rVV10 single point (18 atoms, 66 k-points, cell with vacuum): 59 s on 16 vCPUs (AMD EPYC).", "Together these used 3.0 vCPU-hours.", "These runs were for 4 cuts of its faces together."]}}